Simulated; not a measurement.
{"formula": "BaCuScTe2Se", "space_group": "Cmcm", "property": "lattice thermal conductivity", "of": {"temperature_K": 300}, "method": {"name": "the phonons' Boltzmann equation with three-phonon, four-phonon and isotope scattering, and wave-like tunnelling between branches, on forces from r²SCAN+rVV10", "program": "The DFT code, phono3py 4.13 and FourPhonon 1.3, with our own scripts for the force constants", "known_error": "In our test of r²SCAN near 300 K on 44 crystals that are bonded in three dimensions, it lay typically 13% above single crystals' measured values and 50% above polycrystals', and one in ten was off by a factor of 2."}, "notes": ["The crystal is taken as perfectly ordered, and any mixing of its elements on one kind of site, as in a solid solution, would usually lower the conductivity, and greatly if their masses differ widely.", "The conductivity is a mean over directions, for the perfect lattice as it is at 0 K, whether or not that survives to this temperature.", "The force constants were fitted to the forces in 118 randomly displaced supercells, with Born charges found by perturbation theory with r²SCAN.", "The strongest bonds set the cubic forces' share, which says little of a loosely held atom.", "The carriers' medians are weighted by the heat that each mode carries, and that of the free path needn't be the product of the other two. These medians follow whichever modes still carry the heat, so more scattering can raise them.", "Branches are counted from the lowest at each wavevector.", "The phonons' mesh has 750 wavevectors, and a listed mode's share of the heat is that of all its equivalent wavevectors together. The modes nearest Γ also stand for the longer waves that the mesh misses, so their shares, and those of the lowest frequencies, depend on the mesh.", "Tunnelling between branches is in the conductivity, and is left out of the shares of the heat and of the medians.", "Wavevectors q are in the reciprocal axes of the conventional cell.", "The values leave out spin–orbit coupling.", "The remaining notes are on the crystal's structure and ground state.", "r²SCAN+rVV10 puts Cu's and Ag's filled d levels too high, so such a compound's gap is typically 0.6 to 1.1 eV too narrow, and can close.", "With spin–orbit coupling a gap in r²SCAN+rVV10 is usually too narrow, so it needn't be nearer the real one than the gap without."], "caution": "Some of these results are doubtful; see the notes after them.", "structure": {"cell": {"a": 4.225, "b": 14.522, "c": 10.556}, "sites": [["Ba", "4c", 0, 0.2656, 0.25], ["Cu", "4c", 0, 0.5277, 0.25], ["Sc", "4a", 0, 0, 0], ["Te", "8f", 0, 0.3652, 0.5535], ["Se", "4c", 0, 0.9393, 0.25]], "relaxed_in": "r²SCAN+rVV10", "starting_structure": "a calculated one from the Open Quantum Materials Database"}, "values": {"conductivity_W_per_m_K": 2.4, "conductivity_by_axis_W_per_m_K": {"a": 3.1, "b": 1.7, "c": 2.5}, "isotopically_pure_conductivity_W_per_m_K": 2.5, "conductivity_in_100_nm_grains_W_per_m_K": 1.8, "conductivity_by_axis_within_one_100_nm_grain_W_per_m_K": {"a": 2.4, "b": 1.2, "c": 1.9}, "frequency_below_which_heat_is_carried_in_100_nm_grains_cm-1": {"50%": 49, "90%": 130}, "percent_of_heat_by_the_lowest_three_branches_in_100_nm_grains": 54, "lattice_thermal_diffusivity_mm2_per_s": 1.6, "isochoric_heat_capacity_MJ_per_m3_K": 1.49, "heat_carriers": {"median_free_path_nm": 26, "median_speed_km_per_s": 2.0, "median_lifetime_ps": 14, "percent_of_heat_capacity_that_carries_half_the_heat": 1.5}, "frequency_below_which_heat_is_carried_cm-1": {"50%": 41, "90%": 111}, "percent_of_heat_by_frequency_cm-1": {"0 to 20": 14, "20 to 40": 33, "40 to 60": 24, "60 to 80": 9, "80 to 100": 5, "100 to 120": 4, "120 to 140": 3, "140 to 160": 1, "160 to 180": 1, "over 180": 4}, "percent_of_heat_by_branch": {"1": 24, "2": 18, "3": 22, "4": 4, "5": 5, "6": 1, "7 to 36": 25}, "modes_that_carry_the_most_heat": [{"branch": 3, "at": "q = (0, 1/5, 0)", "equivalent_wavevectors": 2, "frequency_cm-1": 16, "speed_km_per_s": 3.5, "lifetime_ps": 110, "percent_of_heat": 3.0}, {"branch": 3, "at": "q = (1/15, 0, 0)", "equivalent_wavevectors": 2, "frequency_cm-1": 21, "speed_km_per_s": 3.9, "lifetime_ps": 54, "percent_of_heat": 2.2}, {"branch": 3, "at": "q = (1/15, 1/5, 1/5)", "equivalent_wavevectors": 8, "frequency_cm-1": 36, "speed_km_per_s": 3.5, "lifetime_ps": 18, "percent_of_heat": 2.0}, {"branch": 1, "at": "q = (1/15, 1/5, 0)", "equivalent_wavevectors": 4, "frequency_cm-1": 14, "speed_km_per_s": 1.9, "lifetime_ps": 110, "percent_of_heat": 1.9}, {"branch": 3, "at": "q = (1/15, 1/5, 0)", "equivalent_wavevectors": 4, "frequency_cm-1": 28, "speed_km_per_s": 3.9, "lifetime_ps": 25, "percent_of_heat": 1.7}, {"branch": 3, "at": "q = (1/15, 0, 1/5)", "equivalent_wavevectors": 4, "frequency_cm-1": 31, "speed_km_per_s": 3.6, "lifetime_ps": 24, "percent_of_heat": 1.6}, {"branch": 3, "at": "q = (0, 1/5, 1/5)", "equivalent_wavevectors": 4, "frequency_cm-1": 31, "speed_km_per_s": 3.8, "lifetime_ps": 21, "percent_of_heat": 1.6}, {"branch": 1, "at": "q = (1/15, 1/5, 1/5)", "equivalent_wavevectors": 8, "frequency_cm-1": 19, "speed_km_per_s": 2.1, "lifetime_ps": 39, "percent_of_heat": 1.5}], "heat_capacity_weighted_anharmonic_linewidth_percent_of_frequency": 3.0, "cubic_forces_at_classical_thermal_displacements_percent_of_harmonic": 21, "four_phonon_percent_of_heat_carrying_phonons_scattering": 10, "tunnelling_percent_of_conductivity": 8}, "ground_state": {"method": "r²SCAN+rVV10", "program": "dft", "energy_above_hull_meV_per_atom": 4, "magnetic_order": "none"}, "notes_on_the_results": {"notes": ["The conductivity would be 11% higher without four-phonon scattering, and 1% lower in the relaxation-time approximation.", "Our own correction for the longest sound waves, which phono3py's mesh samples poorly, gives 9% of the conductivity.", "The grains' walls are taken to scatter every phonon. The conductivity in grains includes 0.19 W/(m K) of tunnelling, which was calculated again with the walls' scattering added to the modes' widths. The values by axis within one grain include tunnelling.", "Tunnelling isn't calculated again for the mean values without four-phonon scattering and with one isotope of each element, but is held at 0.19 W/(m K).", "By the fitted force constants, the lowest optical mode at Γ is 51 cm⁻¹, moving the atoms mostly along a, with 42% of its kinetic energy on Cu, 31% on Ba and 24% on Se; and the lowest mode of the waves that double the cell, at q = (0, 0, 1/2), is 32 cm⁻¹, moving the atoms mostly along a, with 43% of its kinetic energy on Te, 25% on Ba, 13% on Se and 13% on Cu. Under 40 cm⁻¹ the fit can be off by tens of cm⁻¹, and can hide a weak instability. A mode can be low because its atoms are heavy, so these shares needn't show which atom is held most loosely.", "A separate calculation of its harmonic spectrum, by frozen waves, found no imaginary mode at its own wavevectors."]}, "run_times": {"this_property": ["Drawing of randomly displaced supercells: 1 s on 4 vCPUs (AMD EPYC).", "r²SCAN+rVV10 single point, 122 runs: from 11 s (36 atoms, 8 k-points) to 58 s (60 atoms, 18 k-points) on 16 vCPUs, summing to 43 min.", "r²SCAN DFPT permittivity and Born charges with their ground state (12 atoms, 96 k-points, 324-point k-mesh for the density and further k-points of its own for the field's response): 2.6 min on 16 vCPUs (AMD EPYC).", "phono3py and FourPhonon, phonon Boltzmann transport with three-phonon scattering and randomly sampled four-phonon processes, after a fit of force constants to given forces (12 atoms, 750 three-phonon q-points): 3.5 min on 16 vCPUs (Intel Xeon).", "Together these used 13 vCPU-hours."]}}